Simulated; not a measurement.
{"formula": "Ir5In7", "space_group": "I4mm", "property": "Mössbauer parameters", "of": {"nucleus": "193Ir"}, "method": {"name": "r²SCAN", "program": "dft", "known_error": "These runs use's own PAW data, which differ from the ground state's."}, "notes": ["Spin–orbit coupling is left out, which can move the gradients at and beside Ir and In. In our tests it moved some heavy elements' by next to nothing, and Bi's in Bi₂Se₃ by over half."], "structure": {"cell": {"a": 8.724, "c": 6.305}, "sites": [["Ir", "2a", 0, 0, 0], ["Ir", "8d", 0.2369, 0, 0.2783], ["In", "2a", 0, 0, 0.5843], ["In", "4b", 0, 0.5, 0.0428], ["In", "8c", 0.2178, 0.2178, 0.9502]], "relaxed_in": "r²SCAN", "starting_structure": "a calculated one, made by putting other elements into a structure from the Materials Project or the Crystallography Open Database and relaxing it with the learned potential PET-OMat"}, "values": {"sites": {"Ir1": {"isomer_shift_mm_per_s": -0.33, "quadrupole_splitting_mm_per_s": 1.57, "Vzz_1e21_V_per_m2": 10.2, "asymmetry": 0, "Vzz_axis": "along c (towards a neighbouring In)"}, "Ir2": {"isomer_shift_mm_per_s": -0.64, "quadrupole_splitting_mm_per_s": 1.61, "Vzz_1e21_V_per_m2": 10.4, "asymmetry": 0.15, "Vzz_axis": "at 60° to its shortest bond (to Ir)"}}, "mean_isomer_shift_mm_per_s": -0.57}, "ground_state": {"method": "r²SCAN", "program": "dft", "energy_above_hull_meV_per_atom": 51, "magnetic_order": "none"}, "notes_on_the_results": {"notes": ["The parameters are for atoms at rest. Velocities are for the γ ray of 73 keV. The splitting has the sign of eQVzz, for the ground level's tabulated quadrupole moment Q of +751 mb (Stone, IAEA, INDC(NDS)-0833, 2021). A site's number counts its element's sites in the structure's order.", "By Löwdin's projections in the DFT code, Ir1's d orbitals hold 8.11 electrons, and dxy + dx²−y² − (dxz + dyz)/2 − dz² is +0.10, with z along the axis of Vzz; Ir2's d orbitals hold 8.20 electrons, and dxy + dx²−y² − (dxz + dyz)/2 − dz² is −0.08, with z along the axis of Vzz. These counts move charge from anions to cations, so they compare only between sites with like neighbours, and to about 0.03 electron. A positive imbalance makes Vzz more positive, but uneven p orbitals, which aren't counted, often outweigh it.", "The isomer shift is against Ir metal, from the density at the nucleus by a straight line that is fitted to the measured shifts of 7 sites. So few sites make the known error itself unsure, and five of them are complex ions, which we calculated in salts of our own choice."]}, "run_times": {"this_property": ["r²SCAN single point with electric field gradients (12 atoms, 768 k-points): 74 s on 4 vCPUs (Intel Xeon).", "r²SCAN single point with electric field gradients on a coarser k-mesh as a check (12 atoms, 360 k-points): 57 s on 4 vCPUs (Intel Xeon).", "r²SCAN single point (12 atoms, 360 k-points): 42 s on 4 vCPUs (AMD EPYC).", "Together these used 12 vCPU-minutes."]}}